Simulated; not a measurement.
{"formula": "BiPaS4", "space_group": "P2/m", "property": "one free layer's structure and bands, and the energy to peel it off the crystal", "method": {"name": "r²SCAN+rVV10, with HSE06 for the gap that is marked so", "program": "dft", "known_error": "In our tests its exfoliation energies lay within the wide scatter of measurements for three crystals and 35% under the one measurement for a fourth, the gaps of 11 monolayers were on average a fifth narrower than tunnelling spectra give on a substrate (which itself narrows them), and the ionisation energies of three dichalcogenides were within 0.15 eV of the usual values on a substrate, so that with the narrow gaps their affinities came out 0.4 to 0.6 eV too large, while wide-gap BN's ionisation energy was 1.5 eV too small. Those tests were all without HSE06."}, "notes": ["X lies along the layer's a, and Y along its b.", "The layer's other figures leave out spin–orbit coupling.", "The shortest contact between the crystal's layers is S–S.", "The layer was relaxed with about 14 Å of vacuum between its images, keeping its symmetry, and wasn't tested for distortions or unstable vibrations. Its cell is converged to about 0.3% by its stress, with any steps made between relaxations in fixed cells.", "The space group and the ground state are the bulk crystal's, as are the sizes of the errors in the later notes, though their warnings about the method hold for the layer too.", "The remaining notes are on the crystal's structure and ground state.", "Few compounds of Pa have been made, so a missing competing phase is likelier than usual.", "Without spin–orbit coupling, the gap in r²SCAN+rVV10 of a compound of Pb, Bi or Po can be far wider than the real one, as it is in PbTe and Bi₂Te₃.", "With spin–orbit coupling a gap in r²SCAN+rVV10 is usually too narrow, so it needn't be nearer the real one than the gap without."], "caution": "Some of these results are doubtful; see the notes after them.", "values": {"exfoliation_energy_meV_per_Å2": 15.0, "exfoliation_energy_meV_per_atom": 70, "exfoliation_energy_from_a_better_stacking_meV_per_Å2": 15.6, "layer_band_gap_eV": 1.83, "layer_gap_is_direct": false, "layer_least_direct_gap_eV": 1.95, "layer_valence_top_at": "X", "layer_conduction_bottom_at": "S", "layer_band_gap_hse06_eV": 2.51, "layer_band_gap_with_spin_orbit_eV": 1.64, "layer_ionisation_energy_eV": 6.84, "layer_electron_affinity_eV": 5.01, "layer_magnetic_order": "none", "layer_thickness_between_outermost_nuclei_Å": 2.88, "layer_strain_when_freed_percent": 0.0, "layer_spacing_in_the_crystal_Å": 5.82, "shortest_contact_between_layers_Å": 3.65}, "structure": {"free_layer": {"layer_group_in_its_standard_setting": "p2/m11", "cell": {"a": 4.054, "b": 6.949, "gamma": 90.0}, "columns": ["element", "x", "y", "height_Å"], "atoms": [["Bi", 0.0, 0.0, 0.0], ["Pa", 0.5, 0.5, 0.0], ["S", 0.5, 0.8122, -1.44], ["S", 0.0, 0.3501, -1.416], ["S", 0.0, 0.6499, 1.416], ["S", 0.5, 0.1878, 1.44]], "relaxed_in": "r²SCAN+rVV10"}, "bulk_crystal": {"cell": {"a": 5.822, "b": 4.054, "c": 6.949, "beta": 90.07}, "sites": [["Bi", "1a", 0, 0, 0], ["Pa", "1f", 0, 0.5, 0.5], ["S", "2m", 0.2422, 0, 0.3504], ["S", "2n", 0.2482, 0.5, 0.8127]], "relaxed_in": "r²SCAN+rVV10", "starting_structure": "a calculated one from the Open Quantum Materials Database"}}, "ground_state": {"method": "r²SCAN+rVV10", "program": "dft", "energy_above_hull_meV_per_atom": 38, "magnetic_order": "none"}, "notes_on_the_results": {"notes": ["By an estimate from runs of rigid layers, the crystal would gain 0.6 meV/Å² by sliding its layers to another stacking.", "Where the edges lie is less sure than the gap, since other valleys may come close.", "In HSE06, by the DFT code, at the same positions and without spin–orbit coupling, the layer's gap is 2.51 eV, indirect by 0.22 eV. The crystal's gap in HSE06 is 2.42 eV.", "In the DFT code's r²SCAN+rVV10, the layer's gap is 1.64 eV with spin–orbit coupling and 1.83 eV without."]}, "run_times": {"this_property": ["r²SCAN+rVV10 single point, 12 runs (6 atoms): from 7 s to 20 s (both of those: 120 k-points) on 4 vCPUs, summing to 2.2 min.", "r²SCAN+rVV10 relaxation in a fixed cell, 3 runs (6 atoms, 24 k-points, cell with vacuum): from 20 s (4 steps) to 23 s (5 steps) on 4 vCPUs (Intel Xeon), summing to 64 s.", "r²SCAN+rVV10 single point with band energies, 4 runs (6 atoms, 24 k-points, cell with vacuum): from 6 s (bands at 58 k-points) to 8 s (bands at 55 k-points) on 16 vCPUs (Intel Xeon), summing to 28 s.", "HSE06 single point with band energies (6 atoms, 24 k-points, bands at 5 k-points): 87 s on 32 vCPUs (Intel Xeon).", "HSE06 single point with band energies (6 atoms, 64 k-points, bands at 3 k-points): 24 s on 16 vCPUs (AMD EPYC).", "r²SCAN+rVV10+SOC single point with band energies, 2 runs (6 atoms, 16 k-points, cell with vacuum): 10 s (bands at 12 k-points) and 12 s (with a search for the band edges over many further k-points) on 16 vCPUs (Intel Xeon).", "Together these used 79 vCPU-minutes."]}}